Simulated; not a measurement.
{"film": "amorphous In–Ga–Zn oxide (In:Ga:Zn = 1:3:2)", "defect": "one H in an oxygen vacancy", "method": "Plane-wave PAW DFT in VASP 6.6.1, with the potentials In_d, Ga_d_GW, Zn, O and H, at 450 eV, in a periodic amorphous cell of about 72 metal atoms, made self-consistent at the one k-point (¼, ¼, ¼). Each run begins with a rough one in PBEsol, which in a charged cell gives a BRMIX warning, as it starts from neutral atoms. Every run is a single point at a structure that r²SCAN relaxed in our DFT code, in a cell that a learned potential had quenched. A defect's structure is a minimum from a search about one site. It needn't be the lowest there, nor its charge the stable one. The cell has one defect for about 100 O, and a uniform background cancels any charge. Its O are matched to the perfect film's by the least movement, which also names any vacant site, and a distance from the defect is from the nearest of that site and its H. r²SCAN and LAK are meta-GGAs, and HSE06 is a screened hybrid. A shift is a core electron's binding energy, as XPS sees it, less its element's mean in the perfect cell. An initial-state shift has no hole, and is that of the depth of r²SCAN's 1s level, for the metals too. A shift with the hole comes from the cost in total energy of taking an electron from one atom's O 1s, In 3d, Ga 2p or Zn 2p shell and out of the cell, while the valence electrons relax, without spin, and the atoms and the other core electrons are held. That cost less the 1s level's depth is set against its mean over eight O, or two atoms of that metal, drawn at random from the perfect cell, and the difference is added to the initial-state shift. A defect's cell is aligned with the perfect one on the levels of the half of the atoms that lie furthest from the defect. The atoms described are any hydroxyl's O, the nearest metal to any H on metal and, where electrons are trapped, the nearby metal or pair of metals whose spheres gain most s electrons in r²SCAN. Beside an H, those must also match the metals that hold the electrons in our DFT code. If that leaves no O or no metal, the most changed one is added, which is that within 4 Å whose 1s level the defect moves most, up or down. In, Ga and Zn count as bonded to O within 2.65, 2.35 and 2.5 Å, and to H within 2.45, 2.2 and 2.25, and H to O within 1.3.", "film's_making": "The film is modelled by 8 cubic, periodic and stoichiometric cells of 168 atoms, with no surface and no hydrogen of their own. A learned potential cooled each from a melt, at 10 K/ps from 1,900 to 700 K, at no pressure. r²SCAN relaxed the cells to zero pressure, though a cube keeps a shear stress of about 1 GPa, and aged them: it put a vacancy (neutral, and +2) or a proton at each O, or a hydride beside each metal atom, relaxed, undid that and relaxed again, and kept any form that was over 0.04 eV lower with no O–O or metal–metal bond. A wider search can still find lower ones. A sputtered or ALD film isn't made so, and its structure may differ.", "known_errors": "An initial-state shift can have the wrong sign beside a defect: in our first 450 or so defects, r²SCAN's hole added 0.4 to 1.0 eV at a hydroxyl, and took 0.3 to 1.0 eV from a metal with trapped electrons, 0.2 ± 0.1 from a hydride's metal and 0.1 ± 0.2 from an O beside a vacancy. Beside a charged defect that was alone, with no free carriers, the shifts would be roughly 0.2 eV higher for each positive charge and lower for each negative one, which can be 100% of them, and that isn't added. The few drawn atoms leave the zero of the shifts with a hole unsure by about 0.04 eV, or 8% of a shift of 0.5 eV. In five defects' cells, a cutoff of 600 eV or four k-points moved r²SCAN's shifts by at most 0.01 eV, or 2% of their mean size. Between gases, such shifts were within about 5% of those of PySCF with all electrons, though each metal had only two or three gases. No larger cell was tried, and no second code has repeated a film.", "lab_check": "Against hydroxyls' measured O 1s shifts in eight crystalline hydroxides and oxyhydroxides, r²SCAN's were 14% (0.16 eV) off on average, mostly too small, which passes our bar of 25%. LAK's and HSE06's were 12% off. In amorphous InGaZnO₄, ZnGa₂O₄ and ZnAl₂O₄, seven separations of O 1s from a metal's line, less the same in that metal's own oxide, were 92% (0.23 eV) off in r²SCAN, which misses that bar, though the sources themselves scatter by 0.1 to 0.3 eV. The shifts of metal–metal bonds in GaSe and InSe had the right sign and were 33% too small, but are too few for a test. No shift at a vacancy or a hydride was checked.", "series": "XPS shifts: single H atoms in oxygen vacancies in amorphous In–Ga–Zn oxide (In:Ga:Zn = 1:3:2)", "cell": {"name": "cell 8, site 108, from a later search", "atoms_with_no_defect": "In12 Ga36 Zn24 O96", "side_Å": 12.84, "film's_density_g/cm³": 5.48}, "charge": "−1", "hydrogen_is": "H on metal", "metals_about_the_vacant_site_in_the_perfect_film": "GaZn3", "atoms_within_4_Å_of_the_defect_or_described_below,_by_their_numbers_in_this_cell,_xyz_in_Å": "the vacant site: 2.01 1.58 -0.24; H 167: 0.00 0.00 0.00; Ga 28: 3.07 1.78 0.74; Zn 60: 0.32 1.48 0.45; Zn 71: 1.64 3.02 -0.97; Ga 13: -1.21 -0.69 -1.20; O 100: -1.76 -1.45 0.38; O 160: -0.03 0.08 -2.37; O 151: 0.06 0.74 2.42; Zn 57: -0.84 -1.20 2.06; O 121: 2.94 0.00 1.54; O 155: 4.31 0.14 -0.57; Zn 59: 1.63 -0.66 -2.19; O 99: 1.68 2.53 -2.87; O 72: 2.01 -1.91 -0.73; O 149: -0.40 3.13 -0.49; O 131: 4.60 2.93 0.31; O 104: 2.66 2.26 2.62; O 117: 2.32 4.84 -0.42; Ga 34: 3.43 -1.33 0.33; O 105: -2.84 0.14 -1.73; Ga 19: 1.92 0.53 2.97; O 90: -1.21 -2.41 -2.20; O 77: 0.82 -1.99 2.78; Ga 17: 4.13 4.60 -0.48; O 154: 3.22 -0.37 -3.20; O 106: -3.25 1.98 0.73; Zn 65: 0.12 1.40 -3.75; O 125: 0.02 3.59 2.59", "about_this_form": ["Its H is bonded as at charge +1, and metals nearby trap the two further electrons. Except in Ga-rich films with no In, such forms nearly always lie over their site's form at +1 in HSE06, even with the Fermi level at the conduction edge."], "atoms": [{"line": "O 1s of atom 160", "is": "the most changed O within 4 Å", "neighbours_(and_how_many_O_each_metal_has)": "Zn at 1.83 Å (4 O), Ga at 1.83 Å (4 O), Zn at 1.92 Å (4 O)", "from_the_defect_Å": 2.37, "in_the_perfect_film": "Ga at 1.81 Å (4 O), Zn at 1.99 Å (4 O), Zn at 2.14 Å (4 O), Zn at 2.17 Å (4 O)", "moved_from_there_Å": 0.82, "initial-state_shift_in_r²SCAN_eV": -0.76, "of_which_the_change_from_the_perfect_film_eV": -1.01, "shift_with_the_hole_eV": {"r²SCAN": -0.76, "LAK": -0.8, "HSE06": -0.8}}, {"line": "Zn 2p of atom 60", "is": "the nearest metal to an H on metal", "neighbours": "O at 2.03 and 2.11 Å; H at 1.58 Å; nearest metal Zn at 2.48 Å", "from_the_defect_Å": 1.58, "in_the_perfect_film": "O at 1.99, 2.00, 2.04 and 2.14 Å; nearest metal Zn at 2.76 Å", "moved_from_there_Å": 0.29, "initial-state_shift_in_r²SCAN_eV": 1.22, "of_which_the_change_from_the_perfect_film_eV": 0.56, "shift_with_the_hole_eV": {"r²SCAN": 0.44, "LAK": 0.38, "HSE06": 0.41}}, {"line": "Ga 2p of atom 28", "is": "a metal with a share of the trapped electrons", "neighbours": "O at 1.95, 1.95 and 1.98 Å; nearest metal Zn at 2.56 Å", "from_the_defect_Å": 1.46, "in_the_perfect_film": "O at 1.89, 1.91, 1.94, 1.96 and 2.08 Å; nearest metal Ga at 2.79 Å", "moved_from_there_Å": 0.56, "s_electrons_gained_in_r²SCAN": 0.12, "initial-state_shift_in_r²SCAN_eV": 0.17, "of_which_the_change_from_the_perfect_film_eV": 0.39, "shift_with_the_hole_eV": {"r²SCAN": -0.3, "LAK": -0.29, "HSE06": -0.31}}, {"line": "Zn 2p of atom 71", "is": "a metal with a share of the trapped electrons", "neighbours": "O at 1.96, 2.02 and 2.10 Å; nearest metal Zn at 2.48 Å", "from_the_defect_Å": 1.66, "in_the_perfect_film": "O at 1.92, 1.94, 1.99 and 2.06 Å; nearest metal Zn at 2.76 Å", "moved_from_there_Å": 0.34, "s_electrons_gained_in_r²SCAN": 0.06, "initial-state_shift_in_r²SCAN_eV": 0.73, "of_which_the_change_from_the_perfect_film_eV": 0.7, "shift_with_the_hole_eV": {"r²SCAN": 0.04, "LAK": -0.02, "HSE06": -0.01}}], "other_atoms_within_4_Å": {"columns": "the atom (and its neighbours), its distance from the defect in Å, its initial-state shift in r²SCAN, and the change in that from the perfect film, in eV", "rows": ["Ga 13 (4 O and 1 H, was 4 O) 1.83 -0.22 -0.23", "O 100 (GaZn2) 2.31 -0.65 -0.46", "O 151 (Ga2Zn2) 2.53 0.53 -0.45", "Zn 57 (4 O) 2.53 -0.15 -0.07", "O 121 (Ga3) 2.55 -0.19 0.16", "O 155 (InGaZn, was InGa2Zn) 2.73 -0.49 -0.17", "Zn 59 (4 O) 2.81 0.03 0.06", "O 99 (InZn3) 2.81 -0.20 -0.07", "O 72 (Ga2Zn) 2.87 0.22 0.01", "O 149 (GaZn3) 2.88 0.37 0.01", "O 131 (Ga3Zn) 2.96 0.25 -0.02", "O 104 (Ga2Zn) 3.00 -0.50 0.10", "O 117 (Ga2Zn) 3.28 0.04 -0.18", "Ga 34 (5 O) 3.28 -0.17 -0.04", "O 105 (InGa2) 3.33 0.15 -0.34", "Ga 19 (4 O) 3.38 0.06 -0.06", "O 90 (Ga3) 3.48 0.34 -0.39", "O 77 (InGaZn) 3.52 -0.31 -0.07", "Ga 17 (4 O) 3.70 -0.05 -0.02", "O 154 (InGaZn2) 3.75 0.14 0.09", "O 106 (Ga2Zn) 3.87 -0.07 0.07", "Zn 65 (4 O) 3.99 -0.46 -0.47", "O 125 (Ga2Zn) 4.00 -0.01 -0.05"]}, "initial-state_shifts_in_r²SCAN_of_the_cell's_95_O": {"mean_change_from_the_perfect_film_of_the_17_within_4_Å_eV": -0.16, "greatest_eV": {"here": 1.03, "at_the_same_sites_in_the_perfect_film": 1.01}, "number_over_+0.8_eV": {"here": 1, "at_the_same_sites_in_the_perfect_film": 2}}, "rough_addition_to_the_shifts_beside_the_defect_if_it_were_alone,_with_no_background_or_free_carriers,_as_a_point_charge_in_the_film's_calculated_static_permittivity_eV": -0.23, "mean_seconds_for_one_hole_on_16_vCPUs,_with_the_last_two_starting_from_r²SCAN's_orbitals": {"the start in PBEsol": 295, "r²SCAN": 523, "LAK": 455, "HSE06": 2974}, "run_times": ["r²SCAN ground state, with core levels and field gradients, in VASP, 2 runs (168 atoms): 898 to 995 s each on 16 vCPUs (AMD EPYC, Intel Xeon).", "single points with a core hole in r²SCAN, then LAK, then HSE06, in VASP, 4 runs (168 atoms): 3,405 to 5,146 s each on 16 vCPUs (AMD EPYC, Intel Xeon).", "LAK ground state, with core levels and field gradients, in VASP (168 atoms): 745 s on 16 vCPUs (AMD EPYC).", "HSE06 ground state, with core levels and field gradients, in VASP (168 atoms): 3,612 s on 16 vCPUs (AMD EPYC)."]}